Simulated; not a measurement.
{"formula": "Y4AuTeS2", "space_group": "P2/m", "property": "relaxed structure and formation energy", "method": {"name": "r²SCAN", "program": "our DFT code", "known_error": "On compounds other than oxides and halides in our tests, it missed measured formation enthalpies by 0.06 eV per atom and volumes by 1.6% on average. Its competing phases and elements may have used any of our builds. Put on one zero, their energies agreed within 0.13 meV per atom in nine of ten, but about one magnetic run in fifty ended in another state."}, "notes": ["A learned potential took the relaxation's first steps, and DFT finished it. No distortion of lower symmetry was looked for, except any that an order of spins or orbitals brings, so the crystal may be unstable against one.", "The values with spin–orbit coupling rest on a further run, with no atom moved. All the others leave it out. In our tests on six compounds, our DFT code and VASP differed by 0.01 eV per atom on average in the coupling's effect on the formation energy.", "The hull is built from a list of measured and predicted phases of these elements, in the same method. Most of those were relaxed by a learned potential and then loosely by DFT, which in a few left the potential's cell as it was.", "In our tests the cohesive energies of 22 transition metals missed by 0.4 eV per atom on average, and a compound carries its elements' errors in proportion.", "The states at the Fermi level are averaged over about 0.1 eV.", "A label such as Y1 counts that element's sites, in the structure's order.", "The formation energy is relative to hcp Y (ferromagnetic in r²SCAN, unlike the real metal; the moments lower that metal by about 40 meV per Y atom), fcc Au, trigonal Te and orthorhombic S₈.", "Our list of phases has no other structure of this formula, so none was compared."], "values": {"formation_energy_eV_per_atom": -1.71, "energy_above_hull_meV_per_atom": 69, "cohesive_energy_eV_per_atom": 5.22, "band_gap_eV": 0.0, "states_at_fermi_level_per_eV_per_atom": 0.48, "unenhanced_sommerfeld_coefficient_mJ_per_K2_per_mol_of_atoms": 1.13, "density_g_per_cm3": 6.36, "volume_Å3_per_atom": 24.29, "magnetic_order": "none", "formation_energy_with_spin_orbit_eV_per_atom": -1.72, "band_gap_with_spin_orbit_eV": 0.0, "states_at_fermi_level_with_spin_orbit_per_eV_per_atom": 0.46, "dimensions_of_bonding": 3, "is_polar": false, "nearest_neighbours_Å": {"Y–S": 2.74, "Y–Au": 2.94, "Y–Te": 3.03}, "neighbours": {"Y1": "3 S (2 at 2.74 and 1 at 2.86 Å), 1 Au at 2.95 Å and 2 Te at 3.06 Å", "Y2": "3 S (1 at 2.77 and 2 at 2.86 Å), 2 Au at 2.94 Å and 1 Te at 3.03 Å [YS₃Te, with angles of 88, 90, 92 and 178°]", "Au": "6 Y (4 at 2.94 and 2 at 2.95 Å) [octahedron, angles 83 to 97°]", "Te": "6 Y (2 at 3.03 and 4 at 3.06 Å)", "S1": "6 Y (4 at 2.74 and 2 at 2.77 Å)", "S2": "6 Y at 2.86 Å"}, "shortest_distances_of_other_pairs_Å": {"Y–Y": 3.78, "Au–Au": 3.98}, "lowest_mixture_of_other_formulas": [{"formula": "Y2TeS", "space_group": "P6_3/mmc", "share_of_atoms": 0.5, "formation_energy_eV_per_atom": -1.946, "structure_is_by_analogy": true}, {"formula": "YAu", "space_group": "Cmcm", "share_of_atoms": 0.25, "formation_energy_eV_per_atom": -0.957, "structure_is_from": "the Materials Project"}, {"formula": "YS", "space_group": "Fm-3m", "share_of_atoms": 0.25, "formation_energy_eV_per_atom": -2.264, "structure_is_from": "the Materials Project"}], "energy_above_that_mixture_meV_per_atom": 69}, "structure": {"cell": {"a": 7.033, "b": 3.981, "c": 7.296, "beta": 107.97}, "sites": [["Y", "2m", 0.2276, 0, 0.721], ["Y", "2n", 0.245, 0.5, 0.2669], ["Au", "1a", 0, 0, 0], ["Te", "1e", 0.5, 0.5, 0], ["S", "1f", 0, 0.5, 0.5], ["S", "1g", 0.5, 0, 0.5]], "relaxed_in": "r²SCAN", "before_relaxation": {"source": "a calculated one from the Alexandria database", "space_group": "P2/m", "cell": {"a": 6.997, "b": 3.974, "c": 7.372, "beta": 107.59}, "sites": [["Y", "2m", 0.2286, 0, 0.7169], ["Y", "2n", 0.2501, 0.5, 0.2731], ["Au", "1a", 0, 0, 0], ["Te", "1e", 0.5, 0.5, 0], ["S", "1f", 0, 0.5, 0.5], ["S", "1g", 0.5, 0, 0.5]]}}, "notes_on_the_results": {"notes": ["Through its 2 Te and 3 S, Y1 shares edges with 8 Y, and corners with 9 Y (Y–S/Te–Y 90 to 180°). Through its 1 Te and 3 S, Y2 shares edges with 5 Y, and corners with 10 Y (Y–S/Te–Y 88 to 180°). That count leaves out Au.", "No lower state came from starting with parallel or opposed spins."]}, "run_times": {"relaxation_and_ground_state": ["The learned potential PET-MAD, first guess at the structure, which DFT may not use (8 atoms): 11 s on 4 vCPUs (AMD EPYC).", "Our DFT code, r²SCAN single point, 9 runs (8 atoms): from 10 s (168 k-points, light settings) to 33 s (168 k-points, spin-polarised, light settings) on 4 vCPUs (AMD EPYC), summing to 3.4 min.", "Our DFT code, r²SCAN single point, 3 runs: from 11 s (8 atoms, 480 k-points) to 17 s (16 atoms, 100 k-points, spin-polarised, light settings) on 16 vCPUs (AMD EPYC), summing to 43 s.", "Our DFT code, r²SCAN relaxation, 2 runs (8 atoms): 15 s (200 k-points, 6 steps) and 30 s (480 k-points, 5 steps) on 16 vCPUs (AMD EPYC).", "Our DFT code, r²SCAN single point with band energies (8 atoms, 240 k-points, bands at 327 k-points): 12 s on 16 vCPUs (AMD EPYC).", "Our DFT code, r²SCAN single point with density of states (8 atoms, 96 k-points, 768-point k-mesh for the density of states): 12 s on 16 vCPUs (AMD EPYC).", "Our DFT code, r²SCAN+SOC single point with density of states (8 atoms, 96 k-points, 768-point k-mesh for the density of states): 29 s on 16 vCPUs (AMD EPYC).", "Together these used 52 vCPU-minutes."]}}